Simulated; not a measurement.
{"formula": "NaGdGe2O6", "space_group": "C2/c", "property": "relaxed structure and formation energy", "method": {"name": "r²SCAN", "program": "dft", "known_error": "On oxides and halides in our tests, it missed measured formation enthalpies by 0.07 eV per atom and volumes by 1% on average. Its competing phases and elements may have used any of our builds. Put on one zero, their energies agreed within 0.13 meV per atom in nine of ten, but about one magnetic run in fifty ended in another state."}, "notes": ["The hull is built from a list of measured and predicted phases of these elements, in the same method. Most of those were relaxed by a learned potential and then loosely by DFT, which in a few left the potential's cell as it was.", "A label such as O1 counts that element's sites, in the structure's order.", "Our list of phases has no other structure of this formula, so none was compared.", "The gap in r²SCAN is typically 20 to 30% too narrow, by our tests.", "r²SCAN can choose the wrong magnetic order, or give one to a crystal that really has none."], "structure": {"cell": {"a": 10.56, "b": 9.745, "c": 5.656, "beta": 106.64}, "sites": [["Na", "4e", 0, 0.1829, 0.25], ["Gd", "4e", 0, 0.6116, 0.25], ["Ge", "8f", 0.2085, 0.086, 0.7407], ["O", "8f", 0.1197, 0.4207, 0.1547], ["O", "8f", 0.1375, 0.2435, 0.6558], ["O", "8f", 0.1429, 0.0204, 0.9765]], "relaxed_in": "r²SCAN", "before_relaxation": {"source": "a calculated one from the Open Quantum Materials Database", "space_group": "C2/c", "cell": {"a": 10.515, "b": 9.417, "c": 5.636, "beta": 106.25}, "sites": [["Na", "4e", 0, 0.1836, 0.25], ["Gd", "4e", 0, 0.6119, 0.25], ["Ge", "8f", 0.2111, 0.088, 0.7378], ["O", "8f", 0.1163, 0.4162, 0.1541], ["O", "8f", 0.1413, 0.2507, 0.6431], ["O", "8f", 0.1423, 0.0289, 0.9807]]}}, "values": {"formation_energy_eV_per_atom": -2.379, "energy_above_hull_meV_per_atom": 20, "cohesive_energy_eV_per_atom": 5.37, "band_gap_eV": 4.14, "gap_is_direct": true, "least_direct_gap_eV": 4.14, "density_g_per_cm3": 5.02, "volume_Å3_per_atom": 13.94, "magnetic_order": "antiferromagnetic", "kind_of_order_is_decided_in_this_method": true, "net_moment_μB_per_formula_unit": 0.0, "dimensions_of_bonding": 3, "is_polar": false, "nearest_neighbours_Å": {"Ge–O": 1.72, "Gd–O": 2.2, "Na–O": 2.41}, "neighbours": {"Na": "8 O at 2.41 to 2.92 Å", "Gd": "6 O (2 at 2.20, 2 at 2.30 and 2 at 2.40 Å) [GdO₆ octahedron, angles 78 to 100°]", "Ge": "4 O (1 at 1.72, 1 at 1.74 and 2 at 1.79 Å) [GeO₄ tetrahedron, angles 105 to 117°]", "O1": "1 Ge at 1.74 Å, 2 Gd at 2.30 and 2.40 Å and 1 Na at 2.77 Å", "O2": "1 Ge at 1.72 Å, 1 Gd at 2.20 Å and 1 Na at 2.41 Å", "O3": "2 Ge at 1.79 Å (134° apart) and 2 Na at 2.60 and 2.92 Å"}, "shortest_distances_of_other_pairs_Å": {"Na–Ge": 3.15, "Ge–Ge": 3.29, "Na–Gd": 3.47, "Gd–Gd": 3.57, "Gd–Ge": 3.57}, "lowest_mixture_of_other_formulas": [{"formula": "NaGdGeO4", "space_group": "Pnma", "share_of_atoms": 0.389, "formation_energy_eV_per_atom": -2.634, "structure_is_from": "the Materials Project"}, {"formula": "Na4Ge9O20", "space_group": "I4_1/a", "share_of_atoms": 0.367, "formation_energy_eV_per_atom": -1.894, "structure_is_from": "the Materials Project"}, {"formula": "Gd2Ge2O7", "space_group": "P4_12_12", "share_of_atoms": 0.244, "formation_energy_eV_per_atom": -2.782, "structure_is_from": "OQMD"}], "energy_above_that_mixture_meV_per_atom": 20}, "notes_on_the_results": {"notes": ["DFT reaches this structure both by itself and after a learned potential has taken the relaxation's first steps. No distortion of lower symmetry was looked for, except any that an order of spins or orbitals brings, so the crystal may be unstable against one.", "Through its 8 O, Na shares edges with 2 Na, 3 Gd and 4 Ge, and corners with 4 Ge. Through its 6 O, Gd shares edges with 3 Na and 2 Gd, and corners with 6 Ge. Through its 4 O, Ge shares edges with 2 Na, and corners with 2 Na, 3 Gd and 2 Ge (Ge–O–Ge 134°).", "The formation energy is relative to bcc Na, ferromagnetic hcp Gd, diamond Ge and O₂ molecules.", "The Gd₂Ge₂O₇ in the mixture lies 8 meV per atom below a measured form, which is in space group P1 (COD 1528084).", "The band gap is direct, at Γ."]}, "run_times": {"relaxation_and_ground_state": ["The learned potential PET-OMat, first guess at the structure, which DFT may not use (20 atoms): 15 s on 4 vCPUs (Intel Xeon).", "r²SCAN single point, 6 runs (20 atoms, spin-polarised): from 8 s (40 k-points, light settings) to 30 s (36 k-points, light settings) on 4 vCPUs, summing to 90 s.", "r²SCAN single point, 12 runs (spin-polarised): from 7 s (20 atoms, 48 k-points, light settings) to 48 s (20 atoms, 144 k-points) on 16 vCPUs (Intel Xeon), summing to 3.2 min.", "r²SCAN relaxation, 2 runs (20 atoms, spin-polarised): 18 s (36 k-points, 8 steps) and 19 s (30 k-points, 7 steps) on 16 vCPUs (Intel Xeon).", "r²SCAN single point with band energies, 2 runs (20 atoms, 144 k-points, spin-polarised): 39 s (bands at 16 k-points) and 56 s (bands at 90 k-points) on 16 vCPUs (Intel Xeon).", "Together these used 94 vCPU-minutes."]}}